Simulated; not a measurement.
{"formula": "Ru2InSi", "space_group": "P4/mmm", "property": "Mössbauer parameters", "of": {"nucleus": "99Ru"}, "method": {"name": "r²SCAN", "program": "dft", "known_error": "In our tests its isomer shifts missed 11 measured ones by 0.06 mm/s on average, of a range of 1.9."}, "notes": ["The parameters are for atoms at rest. Velocities are for the γ ray of 89.4 keV. The coupling is eQVzz, for the excited level's tabulated quadrupole moment Q of +231 mb (Stone, IAEA, INDC(NDS)-0833, 2021).", "The isomer shift is against Ru metal, from the density at the nucleus by a straight line that is fitted to the measured shifts of 11 sites. Four of those are complex ions, which we calculated in salts of our own choice. We haven't compared this nucleus's calculated couplings with measured ones.", "Spin–orbit coupling is left out, which can move the gradients at and beside In. In our tests it moved some heavy elements' by next to nothing, and Bi's in Bi₂Se₃ by over half."], "structure": {"cell": {"a": 2.98, "c": 6.47}, "sites": [["Ru", "2g", 0, 0, 0.2875], ["In", "1c", 0.5, 0.5, 0], ["Si", "1d", 0.5, 0.5, 0.5]], "relaxed_in": "r²SCAN", "starting_structure": "a calculated one from the Alexandria database"}, "values": {"sites": {"Ru": {"isomer_shift_mm_per_s": -0.56, "quadrupole_coupling_mm_per_s": 0.2, "Vzz_1e21_V_per_m2": 2.64, "asymmetry": 0, "Vzz_axis": "along c (towards a neighbouring Ru)"}}}, "ground_state": {"method": "r²SCAN", "program": "dft", "energy_above_hull_meV_per_atom": 62, "magnetic_order": "none"}, "notes_on_the_results": {"notes": ["By Löwdin's projections, Ru's d orbitals hold 7.60 electrons, and dxy + dx²−y² − (dxz + dyz)/2 − dz² is −0.01, with z along the axis of Vzz. These counts move charge from anions to cations, so they compare only between sites with like neighbours, and to about 0.03 electron. A positive imbalance makes Vzz more positive, but uneven p orbitals, which aren't counted, often outweigh it."]}, "run_times": {"this_property": ["r²SCAN single point with electric field gradients (4 atoms, 17,496 k-points): 9 s on 16 vCPUs (AMD EPYC).", "r²SCAN single point with electric field gradients (4 atoms, 6,498 k-points): 64 s on 4 vCPUs (Intel Xeon).", "r²SCAN single point (4 atoms, 3,388 k-points): 22 s on 4 vCPUs (Intel Xeon).", "Together these used 8.1 vCPU-minutes."]}}